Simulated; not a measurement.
{"property": "adsorption energy", "adsorbate": "CH4", "adsorbate_name": "methane", "adsorbate_formula": "CH4", "surface": "bare Cu(100)", "series": ["Adsorption of the hydrides of C, N, O and F on bare Cu(100), changing the element", "Adsorption of the fluoromethanes on bare Cu(100), changing the number of F", "Adsorption of compounds of C on bare Cu(100), changing the ligands", "Adsorption of the compounds MH4 on bare Cu(100), changing the central atom M", "Adsorption of CH4 on bare Cu, changing the face"], "definition": "The energy of the slab with one adsorbate, less those of the relaxed clean slab and the free adsorbate, so that a negative one means binding. It has no zero-point, thermal or spin–orbit term.", "method": "Plane-wave PAW DFT, with a dipole correction and Gaussian smearing of 0.2 eV, extrapolated to none. r²SCAN+rVV10 relaxed the slabs at a cutoff of 570 eV with a shifted 2×2 mesh, and their energies are single points with a shifted 4×4 mesh. rev-vdW-DF2 and vdW-DF2 each relaxed the lowest structure and its references again, with no search of its own (so a looser form may be lower in it) and with the slab scaled to its own lattice, at 510 eV (570 for vdW-DF2). The free adsorbate is in a box, at Γ with 0.01 eV of smearing. The DFT code's cutoffs are the middle of a smooth edge, and its single points have its search for lower electronic states. The slab's runs have no spin.", "slab": "The slab was cut from the bulk crystal, with 4 atomic layers. The lowest 2 are held at the bulk's places. Its cell has 64 Cu, and one adsorbate on one side, which is 0.99 per nm².", "search": "The learned potential PET-MAD with D3 and another learned potential proposed poses from 208 starts and 48 further moves. DFT took a few steps in 10 trials, and went on to relax 4. The search was for the whole molecule, and didn't look for its reactions, whose products may lie much lower. Starts were put in contact, so a barrier may lie between the gas and a structure here.", "known_errors": "Against 16 measured energies of NH₃ and small organic molecules on Cu, Ag, Au and Pt, r²SCAN+rVV10 failed our check. It missed them by 0.22 eV on average (31% of their mean), always binding too strongly, and changes between like cases by 0.22 eV (42%). The other methods' errors in the energies were 11% in rev-vdW-DF2, 34% in vdW-DF2 and 55% in RPBE (4 cases). Against the RPA on its own structures, on Cu, Ru, Mo and TiN, r²SCAN+rVV10 bound molecules more strongly by 0.42 eV on average (44%, in 38 cases), and atoms and radicals by 0.45 eV (12%, in 17). rev-vdW-DF2 did so by 21% and 13%. In 70 random cases, two searches that were at least as thorough as this one differed by over 0.05 eV in five (by up to 1.2 eV, or about 50%), and in a sixth only one of them found a minimum with the molecule whole. So a lower structure is missed in a few per cent or more. In 25 cases, 1.3 to 2 times the area moved the energy by 0.02 eV on average (1%), and 0.19 at most. On ten metallic faces two more held layers moved CO's and O's energies by 0.06 eV on average (2%), and by 0.13 at most.", "adsorption_energy_eV": {"r²SCAN+rVV10": -0.17, "rev-vdW-DF2": -0.12, "vdW-DF2": -0.12}, "agreement": "The 3 functionals agree on the sign. They span 0.05 eV, or 29% of r²SCAN+rVV10's value.", "in_r²SCAN+rVV10": {"geometry": {"about": "A bond here is a distance within 0.4 Å of the sum of two covalent radii, or 0.3 Å with H.", "binding": "No atom of it is within bonding distance of the surface, and it has no ordinary hydrogen bond.", "pair_that_comes_nearest_to_a_bond_ang": {"adsorbate H to surface Cu": 2.7}, "height_of_its_lowest_C_over_the_outermost_Cu_ang": 3.21, "its_most_changed_bonds_free_and_adsorbed_ang": {"C–H": [[1.088, 1.092], [1.087, 1.09], [1.087, 1.089], [1.088, 1.089]]}, "largest_move_in_the_slab_but_for_H_ang": {"Cu": 0.01}, "shortest_distance_to_its_periodic_images_ang": 8.32}, "parts_of_the_energy_eV": {"straining_the_slab": 0.0, "straining_the_adsorbate": 0.0, "joining_the_two_in_those_shapes": -0.17}, "rVV10's_term_within_the_whole_eV": -0.11, "bader_charges_e": {"net_on_the_adsorbate's_atoms": -0.02}, "dipole_of_the_free_adsorbate_debye": 0.0, "work_function_clean_and_covered_eV": [4.66, 4.52], "d_band_centre_of_the_clean_site_from_the_fermi_level_eV": {"Cu": -2.49}, "vibrations": {"about": "Harmonic and unscaled. The slab is fixed. Modes against the surface are rough, and those under 100 cm⁻¹ aren't listed.", "free_per_cm": [3151, 3149, 3149, 3031, 1561, 1561, 1326, 1325, 1325], "adsorbed_per_cm": [3134, 3123, 3099, 2996, 1540, 1536, 1315, 1313, 1300, 103], "change_of_zero_point_energy_on_adsorption_eV": 0.0}, "structure": {"about": "In Å, from the slab's nearest atom, with z along the outward normal.", "cell_ang": [[10.07, 0.0, 0.0], [0.0, 10.07, 0.0], [0.0, 0.0, 22.0]], "adsorbate": ["C -0.61 -0.49 3.21", "H -1.49 0.07 2.90", "H -0.46 -0.38 4.28", "H 0.27 -0.10 2.68", "H -0.74 -1.54 2.96"], "nearest_atoms_of_the_slab": ["Cu 0.00 0.00 0.00", "Cu -2.53 0.00 -0.01", "Cu 0.00 -2.52 -0.01", "Cu 2.52 0.00 -0.01", "Cu -2.52 -2.52 -0.01", "Cu 0.00 2.52 -0.01", "Cu -2.52 2.52 -0.01", "Cu 2.51 -2.52 0.00", "Cu 2.51 2.52 0.00", "Cu -5.04 0.00 0.00"]}}, "as_the_other_functionals_relaxed_it": {"rev-vdW-DF2": {"lattice_longer_by_percent": 1.3, "distance_from_its_H_to_Cu_ang": 3.08}, "vdW-DF2": {"lattice_longer_by_percent": 5.4, "distance_from_its_H_to_Cu_ang": 3.17}}, "orbital_levels_from_the_vacuum_eV": {"about": "An empty level within 1.2 eV of the vacuum is left out.", "r²SCAN+rVV10": {"free_adsorbate": {"highest_filled": -9.78}}}, "runs_below": "They are those on the slab with its adsorbate, and any that ran out of memory. The references' had like inputs, and are left out with their warnings. The first steps were stopped after six on purpose, which the DFT code can call a failure.", "run_times": ["relaxations with a learned potential, and not DFT (69 atoms): 17 s on one shared H100.", "search for poses with the learned potential PET-MAD-S 1.6.0 and D3 (69 atoms): 483 s on 16 vCPUs (Intel Xeon).", "r²SCAN+rVV10 first steps from several poses in the DFT code, 3 runs (69 atoms): 324 to 809 s each on 8 vCPUs (AMD EPYC).", "r²SCAN+rVV10 relaxation, 3 runs (69 atoms): 56 to 71 s each on 8 vCPUs (AMD EPYC).", "r²SCAN+rVV10 forces at displaced structures, for vibrations, in the DFT code (69 atoms): 2,080 s on 8 vCPUs (AMD EPYC).", "r²SCAN+rVV10 single point, 4 runs (69 atoms): 133 to 199 s each on 16 vCPUs (AMD EPYC).", "rev-vdW-DF2 relaxation (69 atoms): 396 s on 8 vCPUs (AMD EPYC).", "rev-vdW-DF2 single point (69 atoms): 150 s on 16 vCPUs (Intel Xeon).", "vdW-DF2 relaxation (69 atoms): 532 s on 8 vCPUs (AMD EPYC).", "vdW-DF2 single point (69 atoms): 186 s on 16 vCPUs (Intel Xeon)."]}